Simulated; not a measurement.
{"formula": "Y2Pd3ZnSn4", "space_group": "P-4m2", "property": "relaxed structure and formation energy", "method": {"name": "r²SCAN", "program": "dft", "known_error": "On alloys and other crystals with few anions or none in our tests, it missed measured formation enthalpies by 0.05 eV per atom and volumes by 1.5% on average. Its competing phases and elements may have used any of our builds. Put on one zero, their energies agreed within 0.13 meV per atom in nine of ten, but about one magnetic run in fifty ended in another state."}, "notes": ["The values with spin–orbit coupling rest on a further run, with no atom moved. All the others leave it out.", "The hull is built from a list of measured and predicted phases of these elements, in the same method. Most of those were relaxed by a learned potential and then loosely by DFT, which in a few left the potential's cell as it was.", "In our tests the cohesive energies of 22 transition metals missed by 0.4 eV per atom on average, and a compound carries its elements' errors in proportion.", "The states at the Fermi level are averaged over about 0.1 eV.", "A label such as Pd1 counts that element's sites, in the structure's order.", "Our list of phases has no other structure of this formula, so none was compared.", "r²SCAN puts grey tin, the reference for Sn, about 0.1 eV per atom too far below white tin, the metal (against the real difference in Mehl et al., arXiv:2010.07168). So a metal's formation energy can be about 0.1 eV too high for each Sn atom, as our fit to measured intermetallics also finds, with a wide scatter. That changes its energy above the hull only where elemental Sn is a competing phase."], "values": {"formation_energy_eV_per_atom": -0.664, "energy_above_hull_meV_per_atom": 55, "cohesive_energy_eV_per_atom": 4.17, "band_gap_eV": 0.0, "states_at_fermi_level_per_eV_per_atom": 0.38, "unenhanced_sommerfeld_coefficient_mJ_per_K2_per_mol_of_atoms": 0.9, "density_g_per_cm3": 8.02, "volume_Å3_per_atom": 21.48, "magnetic_order": "none", "formation_energy_with_spin_orbit_eV_per_atom": -0.662, "band_gap_with_spin_orbit_eV": 0.0, "states_at_fermi_level_with_spin_orbit_per_eV_per_atom": 0.38, "dimensions_of_bonding": 3, "is_polar": false, "nearest_neighbours_Å": {"Pd–Sn": 2.57, "Zn–Sn": 2.68, "Y–Sn": 3.27}, "neighbours": {"Y": "8 Sn (4 at 3.27 and 4 at 3.70 Å), 6 Pd (4 at 3.34 and 2 at 3.53 Å) and 2 Zn at 3.53 Å [1 more Sn at 4.40 Å]", "Pd1": "4 Sn at 2.68 Å, 4 Zn at 3.04 Å and 4 Y at 3.53 Å", "Pd2": "5 Sn (1 at 2.57 and 4 at 2.70 Å) and 4 Y at 3.34 Å", "Zn": "4 Sn at 2.68 Å, 4 Pd at 3.04 Å and 4 Y at 3.53 Å", "Sn1 and Sn2": "4 Pd at 2.70 Å, 4 Sn at 3.04 Å and 4 Y at 3.70 Å [distorted cuboctahedron]", "Sn3": "3 Pd (1 at 2.57 and 2 at 2.68 Å), 2 Zn at 2.68 Å and 4 Y at 3.27 Å"}, "lowest_mixture_of_other_formulas": [{"formula": "YPdSn2", "space_group": "Pnma", "share_of_atoms": 0.8, "formation_energy_eV_per_atom": -0.751, "structure_is_from": "Alexandria"}, {"formula": "PdZn", "space_group": "P4/mmm", "share_of_atoms": 0.2, "formation_energy_eV_per_atom": -0.596, "structure_is_from": "the Materials Project"}], "energy_above_that_mixture_meV_per_atom": 55}, "structure": {"cell": {"a": 4.298, "c": 11.625}, "sites": [["Y", "2g", 0, 0.5, 0.2408], ["Pd", "1a", 0, 0, 0], ["Pd", "2g", 0, 0.5, 0.6407], ["Zn", "1b", 0.5, 0.5, 0], ["Sn", "1c", 0.5, 0.5, 0.5], ["Sn", "1d", 0, 0, 0.5], ["Sn", "2g", 0, 0.5, 0.8621]], "relaxed_in": "r²SCAN", "before_relaxation": {"source": "a guess, made by putting other elements into a known structure and scaling its cell", "space_group": "P-4m2", "cell": {"a": 4.529, "c": 10.558}, "sites": [["Y", "2g", 0, 0.5, 0.2519], ["Pd", "1a", 0, 0, 0], ["Pd", "2g", 0, 0.5, 0.6181], ["Zn", "1b", 0.5, 0.5, 0], ["Sn", "1c", 0.5, 0.5, 0.5], ["Sn", "1d", 0, 0, 0.5], ["Sn", "2g", 0, 0.5, 0.864]]}}, "notes_on_the_results": {"notes": ["DFT reaches this structure both by itself and after a learned potential has taken the relaxation's first steps. No distortion of lower symmetry was looked for, except any that an order of spins or orbitals brings, so the crystal may be unstable against one.", "The formation energy is relative to hcp Y (ferromagnetic in r²SCAN, unlike the real metal; the moments lower that metal by about 40 meV per Y atom), fcc Pd (ferromagnetic in r²SCAN, unlike the real metal; the moments lower that metal by about 10 meV per Pd atom), hcp Zn and grey Sn.", "No lower state came from starting with parallel or opposed spins."]}, "run_times": {"relaxation_and_ground_state": ["The learned potential PET-MAD, first guess at the structure, which DFT may not use (10 atoms): 9 s on 4 vCPUs (Intel Xeon).", "r²SCAN single point, 10 runs: from 9 s (10 atoms, 144 k-points, light settings) to 93 s (20 atoms, 72 k-points, spin-polarised, light settings) on 4 vCPUs (Intel Xeon), summing to 6.5 min.", "r²SCAN single point, 2 runs (20 atoms, 72 k-points, spin-polarised, light settings): 37 to 43 s each on 16 vCPUs (Intel Xeon).", "r²SCAN relaxation (10 atoms, 196 k-points, 5 steps): 16 s on 16 vCPUs (Intel Xeon).", "r²SCAN relaxation, 2 runs (10 atoms): 17 s (100 k-points, 4 steps) and 19 s (72 k-points, 7 steps) on 4 vCPUs (Intel Xeon).", "r²SCAN single point with band energies (10 atoms, 196 k-points, bands at 121 k-points): 20 s on 16 vCPUs (Intel Xeon).", "r²SCAN single point with density of states (10 atoms, 147 k-points, 1,176-point k-mesh for the density of states): 17 s on 16 vCPUs (Intel Xeon).", "r²SCAN+SOC single point with density of states (10 atoms, 147 k-points, 1,176-point k-mesh for the density of states): 50 s on 16 vCPUs (Intel Xeon).", "Together these used 78 vCPU-minutes."]}}